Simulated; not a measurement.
{"formula": "Sr5Ta4O15", "space_group": "P-3m1", "property": "electronic permittivity and Born charges", "method": {"name": "HSE06 perturbation theory, with the ions held, on the structure from r²SCAN", "program": "dft", "known_error": "In our tests of HSE06 on 19 crystals without moments, the electronic permittivity was typically 2% from the measured one, and at worst 35% too low."}, "notes": ["The indices and the reflectance, at normal incidence, hold well below the gap and above the vibrations, and the polarisability is by Clausius and Mossotti's relation. A single permittivity is a mean over directions, and the single index and the reflectance follow from the mean electronic permittivity. The principal indices are listed lowest first, and the birefringence is their spread.", "Tensors have x along a and y in the plane of a and b, and a Born tensor is that of the atom at its site's listed position, with a row for each direction of the field. An element's sites are numbered in the structure's order.", "The values leave out spin–orbit coupling.", "The remaining notes are on the crystal's structure and ground state.", "In a wide-gap oxide of Ti, V, Nb, Ta, Mo or W, the gap in r²SCAN is typically 0 to 15% below the measured edge of absorption, by our tests.", "With spin–orbit coupling a gap in r²SCAN is usually too narrow, so it needn't be nearer the real one than the gap without."], "caution": "Some of these results are doubtful; see the notes after them.", "values": {"electronic_permittivity": 4.0, "refractive_index": 2.0, "principal_refractive_indices": [1.942, 2.029, 2.029], "birefringence": 0.087, "reflectance_below_the_gap": 0.111, "electronic_polarisability_Å3_per_formula_unit": 38.2, "electronic_permittivity_tensor": [[4.12, 0, 0], [0, 4.12, 0], [0, 0, 3.77]], "born_charges_e": [{"site": "Sr1", "mean": 2.44, "tensor": [[2.63, 0, 0], [0, 2.63, 0], [0, 0, 2.07]]}, {"site": "Sr2", "mean": 2.54, "tensor": [[2.67, 0, 0], [0, 2.67, 0], [0, 0, 2.27]]}, {"site": "Sr3", "mean": 2.88, "tensor": [[2.7, 0, 0], [0, 2.7, 0], [0, 0, 3.24]]}, {"site": "Ta1", "mean": 5.82, "tensor": [[6.18, 0, 0], [0, 6.18, 0], [0, 0, 5.1]]}, {"site": "Ta2", "mean": 6.99, "tensor": [[7.46, 0, 0], [0, 7.46, 0], [0, 0, 6.03]]}, {"site": "O1", "mean": -2.86, "tensor": [[-1.82, 0, 0], [0, -4.16, -1.8], [0, -1.54, -2.6]]}, {"site": "O2", "mean": -2.71, "tensor": [[-3.4, 0.98, -1.34], [0.98, -2.27, 0.77], [-1.17, 0.67, -2.45]]}, {"site": "O3", "mean": -2.35, "tensor": [[-2.89, 0.77, -0.58], [0.77, -2.01, 0.34], [-0.69, 0.4, -2.14]]}]}, "structure": {"cell": {"a": 5.661, "c": 11.536}, "sites": [["Sr", "1a", 0, 0, 0], ["Sr", "2d", "1/3", "2/3", 0.2219], ["Sr", "2d", "1/3", "2/3", 0.5599], ["Ta", "2c", 0, 0, 0.318], ["Ta", "2d", "1/3", "2/3", 0.8952], ["O", "3e", 0.5, 0, 0], ["O", "6i", 0.1651, 0.8349, 0.8073], ["O", "6i", 0.1687, 0.8313, 0.3909]], "relaxed_in": "r²SCAN", "starting_structure": "a calculated one from the Materials Project"}, "ground_state": {"method": "r²SCAN", "program": "dft", "energy_above_hull_meV_per_atom": 14, "magnetic_order": "none"}, "notes_on_the_results": {"notes": ["The structure's stability wasn't tested in HSE06. In r²SCAN a vibration at Γ is imaginary, at 119i cm⁻¹.", "The remaining notes are on the crystal's structure and ground state.", "The crystal lies 14 meV per atom above another structure of this formula, one from the Materials Project in space group P-3c1."]}, "run_times": {"this_property": ["HSE06 single point (24 atoms, 9 k-points): 18 s on 16 vCPUs (AMD EPYC).", "HSE06 DFPT permittivity and Born charges with their ground state, 2 runs (24 atoms): 4.5 min (9 k-points) and 11 min (36 k-points) on 16 vCPUs (Intel Xeon).", "r²SCAN DFPT permittivity and Born charges with their ground state (24 atoms, 9 k-points): 1.9 min on 4 vCPUs (AMD EPYC).", "r²SCAN DFPT permittivity and Born charges with their ground state (24 atoms, 36 k-points, 48-point k-mesh for the field's response in a reduced basis): 5.8 min on 16 vCPUs (Intel Xeon).", "Together these used 5.8 vCPU-hours."]}}